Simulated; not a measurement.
{"formula": "Y2Cu4GeSi3", "space_group": "P-4m2", "property": "orbital make-up of the electronic states", "method": {"name": "r²SCAN, with Löwdin's projections of the states", "program": "our DFT code", "known_error": "In our tests on 61 crystals, our DFT code and VASP agreed within 0.05 eV on a centre and 1 point on a share nine times in ten, but another choice of orbitals often changes a share by 10 to 60% of itself, and typically moves a centre by 0.1 eV, or by 0.3 for an early metal's d and 0.7 for a metal's p."}, "notes": ["Our DFT code projects the states on free atoms' orbitals, made orthogonal by Löwdin's method, and our own script averages over energy, so counts and shares are approximate.", "A shell's centre is the mean energy of the middle 80% of its filled states, over all its element's atoms, and its marks are the means around their 10% and 90% points. Its count includes its share of the bonds, so a formally empty shell has one too.", "Energies are from the Fermi level, and states are counted down to −12 eV, or −17 for Y 4d, Ge 4s, Ge 4p and Si 3p. A shell may have gaps between its marks, so its centre is a mean and needn't be a level. Weight in a distant band can pull a mark far out, and the centre too.", "Densities of states are of both spins, and are converged to about 5%, except beside narrow peaks and in dips. Those at the Fermi level are averaged over about 0.1 eV, so beside a steep edge they take in its tail.", "The rest of the states lies in shells that aren't named, such as most elements' outer s, or in no orbital, as between the atoms. Most metals' empty p shells aren't projected on, so their neighbours' counts and shares take in part of that weight.", "The d shell of Y is wide enough to take in part of the neighbours' states, so its weight in the filled states and at the Fermi level can be too high."], "structure": {"cell": {"a": 4.013, "c": 9.89}, "sites": [["Y", "2g", 0, 0.5, 0.2435], ["Cu", "1a", 0, 0, 0], ["Cu", "1b", 0.5, 0.5, 0], ["Cu", "2g", 0, 0.5, 0.6367], ["Ge", "1c", 0.5, 0.5, 0.5], ["Si", "1d", 0, 0, 0.5], ["Si", "2g", 0, 0.5, 0.8704]], "relaxed_in": "r²SCAN", "starting_structure": "a calculated one from the Alexandria database"}, "values": {"filled_shells": {"Y 4d": {"electrons_per_atom": 2.3, "centre_eV": -2.87, "lower_mark_eV": -8.0, "upper_mark_eV": -0.5}, "Cu 3d": {"electrons_per_atom": 9.7, "centre_eV": -3.95, "lower_mark_eV": -5.0, "upper_mark_eV": -2.7}, "Ge 4s": {"electrons_per_atom": 1.5, "centre_eV": -9.11, "lower_mark_eV": -12.0, "upper_mark_eV": -2.4}, "Ge 4p": {"electrons_per_atom": 3.1, "centre_eV": -4.13, "lower_mark_eV": -8.4, "upper_mark_eV": -1.1}, "Si 3p": {"electrons_per_atom": 3.2, "centre_eV": -3.48, "lower_mark_eV": -6.5, "upper_mark_eV": -0.8}}, "states_at_the_fermi_level_per_eV_per_atom": 0.33, "mean_states_per_eV_per_atom_in_ranges_from_the_fermi_level": {"−1.5 to 0 eV": 0.39, "−0.3 to 0 eV": 0.35, "0 to 0.3 eV": 0.3, "0 to 1.5 eV": 0.22}, "shares_at_the_fermi_level_percent": {"Si 3p": 33, "Y 4d": 29, "Cu 3d": 15, "Ge 4p": 8, "Ge 4s": 3, "the rest": 12}, "states_at_the_fermi_level_per_eV_per_atom_of_its_element": {"Y 4d": 0.48, "Cu 3d": 0.12, "Ge 4s": 0.088, "Ge 4p": 0.26, "Si 3p": 0.36}}, "ground_state": {"method": "r²SCAN", "program": "our DFT code", "energy_above_hull_meV_per_atom": 73, "magnetic_order": "none"}, "notes_on_the_results": {"notes": ["Within 1.5 eV of the Fermi level the density of states, per eV and atom and averaged over about 0.1 eV, is highest (0.49) at the lower end of that range. Within 1.5 eV of the Fermi level it is lowest (0.066) at +0.75 eV."]}, "run_times": {"this_property": ["Our DFT code, r²SCAN single point with density of states (10 atoms, 324 k-points, 1,792-point k-mesh for the density of states): 24 s on 16 vCPUs (AMD EPYC)."]}}